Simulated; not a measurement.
{"what": "the O 1s and Hf 4f XPS lines at a defect", "defect": "interstitial H", "place": "6.7 Å into the amorphous HfO₂ from interface 2, monolayer WSe₂ over amorphous HfO₂", "stack": "amorphous HfO₂ on monolayer WSe₂", "series": ["XPS lines: interstitial H in a stack of amorphous HfO₂ on monolayer WSe₂, by its depth at interface 1, monolayer WSe₂ under amorphous HfO₂"], "model": "The clean cell has 210 atoms and is 13.2 × 11.4 Å in the plane. It repeats 6 Å of monolayer WSe₂ and 14 Å of amorphous HfO₂, with no vacuum. The periodic stack alternates unstrained monolayer WSe₂ with amorphous HfO₂, whose outermost O atoms are 12 Å apart, across van der Waals gaps. Two Se atoms have weak bonds, of 3.2 and 3.3 Å, to exposed Hf. The oxide's faces have 2.7 hydroxyl groups per nm². The oxide was melted and quenched alone, between flat walls, on the learned potential NEP89, and then annealed on the learned potential PET-MAD, while a restraint kept the film from polarising along the normal. This one was chosen from 8 that r²SCAN+rVV10 relaxed, by their energies, gaps, built-in fields and odd coordinations. r²SCAN+rVV10 aged it by keeping whichever of 126 local disturbances lowered it, and relaxed its atoms and its period. It is one model of many possible local structures.", "method": "XPS binding energies by ΔSCF in VASP 6.6.1, with plane waves to 420 eV and PAW potentials, in the screened hybrid HSE06, the meta-GGA r²SCAN and the GGA PBEsol, each self-consistent. A binding energy is the total energy with one core electron taken from one atom, less the ground state's, with the atoms held. The valence electrons relax about the hole. The hole is spherical and has no spin, and the other core electrons are frozen, so there are no multiplets, spin–orbit splittings, satellites or widths. The structures were relaxed beforehand in our DFT code's HSE06 with D3(BJ). The runs have the one k-point (¼, ¼, ¼). The electron leaves the cell, and the hole's periodic images are removed by this study's own solution of Komsa and Pasquarello's model, with the layers' calculated optical permittivities. That leaves a lone hole at its nearest interface, with the thick layer on each side going on for ever, and with any layer of under 8.5 Å between them as it is. No layer has free carriers. That model has 0.9 Å of vacuum on each side of the monolayer, which best fitted the calculated potential about holes in such stacks. The defect has the lowest form that a search found near its site, from starts that were built by rule or proposed by learned potentials. It's named as it was built, and its bonds show what it became. Only a few of the added and near atoms have a hole. Most near ones were picked for a bond to an added atom or for the largest change of their potential in our DFT code, so they aren't typical. Each charge has the spin that a search for lower electronic states found in our DFT code, and keeps it with the hole. Of the charges that stayed at the defect, those given are up to three that HSE06 has lowest as the Fermi level crosses the gap of monolayer WSe₂, with the one at its top, and the neutral one of a bare O vacancy. None under −4 was tried, and those over +4 only for some impurities and added protons. The defect's own images are removed by that model too, with static permittivities, and its cell is lined up with the clean stack at the far atoms. The PAW files are H, Hf_sv_GW, O, Se_GW and W_sv_GW. VASP's warning from BRMIX comes once, as a charged cell's run starts from neutral atoms' densities, and is harmless there. Where mixing didn't settle, a run went on by direct minimisation, and any error from FEXCP is that first try's.", "known_errors": "Against measurements, this study's HSE06 values (r²SCAN's at metals) were off on average by 0.32 eV (28.4%) in 55 shifts of atoms at interfaces or defects (with the right sign in 50 of the 51 of 0.3 eV or more), 0.33 eV (12.1%) in 16 shifts between layers (with the right sign in 16 of the 16 of 0.3 eV or more) and 0.42 eV (42% of a typical shift of 1 eV) in 38 lines counted from another element's or from a metal's Fermi level. Our marks are 25% with nine right signs in ten for each of the first two groups, and 0.5 eV for the third. By those, the first misses. Without GeO₂'s values, whose miss led us to change Ge's PAW file, the first group was 0.29 eV (26.6%) off, and the first misses. 49 more measured values have no calculated one. A measured peak's assignment to a bonding is itself often inferred, and some were measured on another shell, as Ga's and Ge's 3d. Of the shifts in the first two groups, O's 12 were 0.50 eV (32.1%) off. As a test of the frozen core, HSE06's shifts between gas molecules were set against all-electron ΔSCF in PySCF: O 1s was, on average over 15 shifts, 0.02 eV (1%) off; Hf 4f was, on average over 3 shifts, 0.29 eV (21%) too large. In r²SCAN, a cell of twice the area moved six shifts in three clean stacks by up to 0.04 eV (4% of a shift of 1 eV), and a 4 × 4 mesh of k-points by up to 0.01. A shift between two layers includes this model's interface dipole. Its error can only be judged from the band offsets, which have the functional's own error too. Over this study's defects the size checks average 0.02, 0.03 and 0.07 eV at charges 0, ±1 and ±2 (about 9, 3 and 6% of the initial-state changes), though far-reaching forms have none. At ±3 and ±4, where few have one, the correction for the defect's images averages 0.4 eV (25%). No higher charge has one, so those are the least sure. ", "notes": ["With the defect in charge +1, 4 bonds beyond the defect's own atoms have formed or broken, so the changes include a rearrangement of the stack.", "With the defect in charge −1, 4 bonds beyond the defect's own atoms have formed or broken, so the changes include a rearrangement of the stack."], "conventions": "A shift is positive where the binding energy is higher, and counts from a layer's mean line in the clean stack: O 1s and Hf 4f from that of the amorphous HfO₂. A mean line is that of the layer's regular inner atoms, with their mean initial state and the mean screening of up to three of them. A shift's initial-state part is that of the core's Kohn–Sham level in the ground state, and its final-state part is the rest, which comes from how the hole is screened. Each binding energy is calculated as a difference from the same line in a gas, and put on an absolute scale by the measured O 1s at 539.9 eV in H₂O (as given in Huang, J. Chem. Theory Comput., 20, 7990, 2024). A shift uses no measured value. The valence edge of monolayer WSe₂ is the lone sheet's, at the layer's middle in the clean stack, in each functional's own bands, and a crystal's includes spin–orbit coupling. Its distance from this cell's last filled level is our DFT code's, with r²SCAN's for PBEsol. A measurement from the Fermi level is higher by that level's height over the edge. An IAO charge is an atom's charge in our DFT code's intrinsic atomic orbitals, in HSE06, without the hole. Atoms keep their numbers in the clean stack. A depth counts from the plane that divides two layers, which an interface's own atoms can lie on either side of. Interface 1 is monolayer WSe₂ under amorphous HfO₂. Interface 2 is monolayer WSe₂ over amorphous HfO₂. Added atoms follow the last. A change is an atom's binding energy with the defect, less its own in the clean stack. Places in Å count from the defect's centre, with z across the layers. A size check is what a cell of twice the area, relaxed again, would add to a line's initial-state part, going by the potential at that atom in our DFT code's HSE06. The values don't include it.", "mean_lines_of_the_clean_stack": [{"line": "Hf 4f", "layer": "amorphous HfO₂", "inner_atoms": 29, "of_which_a_hole_counts_in_the_mean": 3, "shift_eV": "the zero", "Hf 4f binding energy from the valence edge of monolayer WSe₂, less that of gaseous HfF₄ from the vacuum, eV": {"HSE06": -9.31, "r²SCAN": -9.08, "PBEsol": -8.93}, "standard_deviation_of_their_initial_state_shifts_in_PBEsol_eV": 0.28, "slope_of_the_layer's_initial_state_shifts_along_z_in_PBEsol_eV_per_nm": -0.06, "part of the line that is screening by the other layers, in the continuum model, eV": 0.0}, {"line": "O 1s", "layer": "amorphous HfO₂", "inner_atoms": 68, "of_which_a_hole_counts_in_the_mean": 3, "shift_eV": "the zero", "O 1s binding energy from the valence edge of monolayer WSe₂, eV": {"HSE06": 529.74, "r²SCAN": 529.91, "PBEsol": 530.18}, "standard_deviation_of_their_initial_state_shifts_in_PBEsol_eV": 0.26, "slope_of_the_layer's_initial_state_shifts_along_z_in_PBEsol_eV_per_nm": -0.06, "part of the line that is screening by the other layers, in the continuum model, eV": 0.0}], "the_same_atoms_in_the_clean_stack": [{"atom": "O142", "place": "6.3 Å into the amorphous HfO₂ from interface 1", "bonds_angstrom": {"Hf75": 2.041, "Hf72": 2.094, "Hf53": 2.175}, "bond_angles_degrees": [100, 103, 154], "iao_charge": -0.77, "O 1s shift, eV": {"HSE06": -0.01, "r²SCAN": 0.0, "PBEsol": 0.0}, "parts_of_PBEsol's_shift_eV": {"initial_state": -0.04, "final_state": 0.04}}, {"atom": "Hf62", "place": "5.0 Å into the amorphous HfO₂ from interface 2", "bonds_angstrom": {"O166": 2.031, "O112": 2.073, "O183": 2.085, "O199": 2.137, "O138": 2.165, "O178": 2.291, "O170": 2.823}, "iao_charge": 1.61, "Hf 4f shift, eV": {"HSE06": 0.45, "r²SCAN": 0.41, "PBEsol": 0.4}, "parts_of_PBEsol's_shift_eV": {"initial_state": 0.45, "final_state": -0.05}}, {"atom": "O110", "place": "3.8 Å into the amorphous HfO₂ from interface 1", "bonds_angstrom": {"Hf72": 2.052, "Hf87": 2.154, "Hf53": 2.189, "Hf55": 2.661}, "iao_charge": -0.77, "O 1s shift, eV": {"HSE06": -0.49, "r²SCAN": -0.49, "PBEsol": -0.44}, "parts_of_PBEsol's_shift_eV": {"initial_state": -0.41, "final_state": -0.03}}], "with_the_defect": [{"charge": "+1", "net_spin_moment_mu_B": 0, "Fermi levels at which our DFT code's HSE06 has it lowest of the charges that stayed at the defect, in eV over the valence edge of monolayer WSe₂ where that layer comes nearest, in a gap of 1.75 eV": [0.0, 1.42], "place": "6.7 Å into the amorphous HfO₂ from interface 2", "new_bonds_angstrom": {"Hf66–O142": 2.52, "O142–H211": 0.99}, "broken_bonds_angstrom": {"Hf53–O142": 3.15, "Hf55–O110": 3.51, "Hf66–O103": 2.98}, "atoms_with_a_hole": [{"atom": "O142", "which": "bonded to the added H", "place": "6.7 Å into the amorphous HfO₂ from interface 2", "bonds_angstrom": {"H211": 0.986, "Hf75": 2.231, "Hf72": 2.254, "Hf66": 2.522}, "iao_charge": -0.8, "O 1s shift, eV": {"HSE06": 1.55, "r²SCAN": 1.54, "PBEsol": 1.38}, "parts_of_PBEsol's_shift_eV": {"initial_state": 0.81, "final_state": 0.57}, "change_eV": {"HSE06": 1.56, "r²SCAN": 1.54, "PBEsol": 1.39}, "parts_of_PBEsol's_change_eV": {"initial_state": 0.84, "final_state": 0.55}, "size_check_eV": 0.01}, {"atom": "Hf62", "which": "3.4 Å from the defect's centre", "place": "5.1 Å into the amorphous HfO₂ from interface 2", "bonds_angstrom": {"O166": 2.038, "O183": 2.082, "O112": 2.104, "O199": 2.138, "O138": 2.149, "O178": 2.292}, "iao_charge": 1.61, "Hf 4f shift, eV": {"HSE06": 0.6, "r²SCAN": 0.55, "PBEsol": 0.53}, "parts_of_PBEsol's_shift_eV": {"initial_state": 0.6, "final_state": -0.07}, "change_eV": {"HSE06": 0.15, "r²SCAN": 0.14, "PBEsol": 0.13}, "parts_of_PBEsol's_change_eV": {"initial_state": 0.14, "final_state": -0.01}, "size_check_eV": 0.02}, {"atom": "O110", "which": "2.7 Å from the defect's centre", "place": "4.5 Å into the amorphous HfO₂ from interface 1", "bonds_angstrom": {"Hf72": 2.022, "Hf53": 2.106, "Hf87": 2.108}, "bond_angles_degrees": [111, 119, 130], "iao_charge": -0.77, "O 1s shift, eV": {"HSE06": 0.03, "r²SCAN": 0.02, "PBEsol": 0.0}, "parts_of_PBEsol's_shift_eV": {"initial_state": -0.1, "final_state": 0.1}, "change_eV": {"HSE06": 0.52, "r²SCAN": 0.51, "PBEsol": 0.44}, "parts_of_PBEsol's_change_eV": {"initial_state": 0.31, "final_state": 0.13}, "size_check_eV": 0.05}], "near_atoms_angstrom": {"H211": [0.0, 0.0, 0.0], "O142": [-0.97, -0.14, 0.07], "O120": [1.44, 0.53, -0.71], "Hf72": [-1.28, -1.25, -1.86], "O110": [-1.04, 0.69, -2.38], "Hf75": [-1.84, 1.7, 1.01], "Hf53": [0.37, 2.09, -1.69], "O199": [-0.51, -2.79, 0.33], "O133": [-0.56, 2.81, -0.07], "O189": [0.61, -1.53, -2.51], "Hf97": [2.7, 0.82, 1.1], "O183": [-0.4, -1.63, 2.57], "O112": [2.1, -0.91, 2.07], "Hf91": [2.44, -1.18, -1.58], "Hf66": [-2.1, -1.91, 1.47], "O111": [1.51, 2.39, 1.49], "O148": [-2.35, 0.07, 2.18], "Hf62": [1.14, -2.74, 1.7]}, "PBEsol's initial-state changes of the near atoms' lines, with no hole, eV": {"O142 1s": 0.84, "O120 1s": 0.44, "Hf72 4f": 0.18, "O110 1s": 0.31, "Hf75 4f": 0.38, "Hf53 4f": 0.18, "O199 1s": -0.08, "O133 1s": 0.37, "O189 1s": 0.24, "Hf97 4f": 0.19, "O183 1s": 0.25, "O112 1s": 0.08, "Hf91 4f": 0.17, "Hf66 4f": 0.16, "O111 1s": 0.21, "O148 1s": 0.12}}, {"charge": "−1", "net_spin_moment_mu_B": 0, "Fermi levels at which our DFT code's HSE06 has it lowest of the charges that stayed at the defect, in eV over the valence edge of monolayer WSe₂ where that layer comes nearest, in a gap of 1.75 eV": [1.42, 1.75], "place": "6.6 Å into the amorphous HfO₂ from interface 2", "new_bonds_angstrom": {"Hf62–H211": 1.89, "Hf64–O194": 2.56, "Hf91–H211": 1.99}, "broken_bonds_angstrom": {"Hf62–O178": 3.22, "Hf65–O183": 2.95, "Hf80–O194": 3.21}, "atoms_with_a_hole": [{"atom": "O142", "which": "2.7 Å from the defect's centre", "place": "6.3 Å into the amorphous HfO₂ from interface 1", "bonds_angstrom": {"Hf75": 2.032, "Hf72": 2.121, "Hf53": 2.177}, "bond_angles_degrees": [100, 104, 150], "iao_charge": -0.78, "O 1s shift, eV": {"HSE06": -0.11, "r²SCAN": -0.1, "PBEsol": -0.09}, "parts_of_PBEsol's_shift_eV": {"initial_state": -0.11, "final_state": 0.02}, "change_eV": {"HSE06": -0.1, "r²SCAN": -0.1, "PBEsol": -0.09}, "parts_of_PBEsol's_change_eV": {"initial_state": -0.07, "final_state": -0.02}}, {"atom": "Hf62", "which": "bonded to the added H", "place": "5.4 Å into the amorphous HfO₂ from interface 2", "bonds_angstrom": {"H211": 1.894, "O112": 2.036, "O138": 2.064, "O166": 2.071, "O183": 2.074, "O199": 2.116}, "iao_charge": 1.48, "Hf 4f shift, eV": {"HSE06": -0.36, "r²SCAN": -0.35, "PBEsol": -0.32}, "parts_of_PBEsol's_shift_eV": {"initial_state": -0.24, "final_state": -0.08}, "change_eV": {"HSE06": -0.8, "r²SCAN": -0.77, "PBEsol": -0.72}, "parts_of_PBEsol's_change_eV": {"initial_state": -0.7, "final_state": -0.02}}, {"atom": "O110", "which": "4.0 Å from the defect's centre", "place": "3.9 Å into the amorphous HfO₂ from interface 1", "bonds_angstrom": {"Hf72": 2.049, "Hf87": 2.128, "Hf53": 2.182, "Hf55": 2.761}, "iao_charge": -0.77, "O 1s shift, eV": {"HSE06": -0.57, "r²SCAN": -0.57, "PBEsol": -0.52}, "parts_of_PBEsol's_shift_eV": {"initial_state": -0.51, "final_state": -0.01}, "change_eV": {"HSE06": -0.08, "r²SCAN": -0.08, "PBEsol": -0.08}, "parts_of_PBEsol's_change_eV": {"initial_state": -0.1, "final_state": 0.02}}], "near_atoms_angstrom": {"H211": [0.0, 0.0, 0.0], "Hf62": [0.19, -1.42, 1.24], "Hf91": [1.22, -0.11, -1.57], "O120": [0.59, 1.81, -0.96], "O138": [1.3, -1.81, -0.45], "O199": [-1.56, -1.74, 0.1], "O112": [1.17, 0.18, 2.02], "O116": [2.61, 0.48, -0.18], "Hf97": [1.61, 1.89, 0.96], "O189": [-0.51, -0.63, -2.56], "O142": [-2.18, 1.47, -0.69], "O183": [-1.43, -0.71, 2.34], "Hf72": [-2.4, -0.09, -2.11], "Hf53": [-0.93, 2.94, -1.7], "Hf66": [-3.17, -1.18, 1.3], "O111": [0.37, 3.43, 1.38], "O166": [1.54, -2.63, 2.24], "O110": [-1.84, 1.59, -3.15]}, "PBEsol's initial-state changes of the near atoms' lines, with no hole, eV": {"Hf62 4f": -0.7, "Hf91 4f": -0.24, "O120 1s": -0.37, "O138 1s": -0.09, "O199 1s": -0.19, "O112 1s": -0.23, "O116 1s": -0.07, "Hf97 4f": -0.03, "O189 1s": 0.02, "O142 1s": -0.07, "O183 1s": -0.12, "Hf72 4f": -0.09, "Hf53 4f": -0.25, "Hf66 4f": -0.08, "O111 1s": -0.02, "O166 1s": -0.1}}], "agreement_of_the_functionals_on_the_changes": {"margin": 0.1, "all methods": {"on_each_atom's_sign": {"agree": 4, "disagree": 0, "too_close_to_tell": 2}, "on_each_pair's_order": {"agree": 14, "disagree": 0, "too_close_to_tell": 1}}, "r²SCAN against HSE06": {"on_each_atom's_sign": {"agree": 4, "disagree": 0, "too_close_to_tell": 2}, "on_each_pair's_order": {"agree": 14, "disagree": 0, "too_close_to_tell": 1}, "mean_difference": -0.00167, "mean_absolute_difference_as_percent_of_the_mean_size": 2.2, "mean_absolute_difference_in_changes_between_atoms_as_percent_of_their_mean_size": 2.1}, "PBEsol against HSE06": {"on_each_atom's_sign": {"agree": 4, "disagree": 0, "too_close_to_tell": 2}, "on_each_pair's_order": {"agree": 14, "disagree": 0, "too_close_to_tell": 1}, "mean_difference": -0.03, "mean_absolute_difference_as_percent_of_the_mean_size": 11.2, "mean_absolute_difference_in_changes_between_atoms_as_percent_of_their_mean_size": 11.1}}, "median minutes for one hole on 32 CPUs, with each functional starting from the last one's orbitals": {"PBEsol": 5.6, "r²SCAN": 5.9, "HSE06": 37.4}, "run_times": ["single points of the ground state in VASP, in PBEsol, then r²SCAN, then HSE06, 3 runs (210 to 211 atoms): 2,819 to 4,487 s each on 32 vCPUs (AMD EPYC, Intel Xeon).", "single points with a core hole in VASP, in PBEsol, then r²SCAN, then HSE06, 15 runs (210 to 211 atoms): 1,970 to 4,719 s each on 32 vCPUs (AMD EPYC, Intel Xeon)."]}